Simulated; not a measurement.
{"series": "dissociative adsorption, as the crystal changes (reaction: SbCl₃(g) → SbCl₂* + Cl*; face: (111)-2×2 with adatoms; cover of the other sites: none; site: an adatom and the nearest rest atom)", "what_changes": "the crystal", "about": "These values are gathered from the members' own records, and the series may have further members that aren't given here. A pair of members is compared in the methods that have both. The methods disagree on it if two put it in opposite orders, each by more than any stated margin, and it's otherwise too close to tell if one is within that margin. Signs are counted likewise. A percentage is null where the mean size is within the margin. Agreement between methods doesn't show that they're right.", "quantities": [{"quantity": "the adsorption energy, in eV", "methods_and_checks": ["Plane-wave PAW DFT on slabs in the DFT code, with no zero-point terms. A learned potential proposed the structures, r²SCAN+rVV10 converged them, and any other method is a single point on those. This sort of step missed our check against measurements. Against 3 measured activation energies of hydrides' and HCl's sticking on Si(001) and Ge(001), with zero-point terms added and the lowest of our mechanisms for each, r²SCAN+rVV10 was off by 0.33 eV on average (98% of their mean size), and too low in each. On the same structures the error was 0.26 eV (77%) in HSE06-D3(BJ), 0.21 eV (62%) in rev-vdW-DF2, 0.19 eV (57%) in RPBE. An apparent activation energy of sticking is only a rough measure of the saddle's energy from the gas. RPBE has no dispersion term, so can put a state that dispersion binds, as it does a large adsorbed molecule, far too high. The methods' agreement is therefore also counted without it."], "members": [{"member": "Ge, at an adatom and the nearest rest atom (bare Ge and bare Ge)", "r²SCAN+rVV10": -0.74, "HSE06-D3(BJ)": -1.05, "rev-vdW-DF2": -0.74, "RPBE": 0.04}, {"member": "Si, at an adatom and the nearest rest atom (bare Si and bare Si)", "note": "Its own record lists a doubt.", "r²SCAN+rVV10": -0.84, "HSE06-D3(BJ)": -1.03, "rev-vdW-DF2": -0.81, "RPBE": -0.06}], "agreement": {"margin": 0.03, "all methods but RPBE": {"on_each_member's_sign": {"agree": 2, "disagree": 0}, "on_each_pair's_order": {"agree": 0, "disagree": 0, "too_close_to_tell": 1}}, "all methods": {"on_each_member's_sign": {"agree": 1, "disagree": 1}, "on_each_pair's_order": {"agree": 0, "disagree": 0, "too_close_to_tell": 1}}, "HSE06-D3(BJ) against r²SCAN+rVV10": {"on_each_member's_sign": {"agree": 2, "disagree": 0}, "on_each_pair's_order": {"agree": 0, "disagree": 0, "too_close_to_tell": 1}, "mean_difference": -0.25, "mean_absolute_difference_as_percent_of_the_mean_size": 31.6, "mean_absolute_difference_in_changes_between_members_as_percent_of_their_mean_size": 120.0}, "rev-vdW-DF2 against r²SCAN+rVV10": {"on_each_member's_sign": {"agree": 2, "disagree": 0}, "on_each_pair's_order": {"agree": 1, "disagree": 0}, "mean_difference": 0.015, "mean_absolute_difference_as_percent_of_the_mean_size": 1.9, "mean_absolute_difference_in_changes_between_members_as_percent_of_their_mean_size": 30.0}, "RPBE against r²SCAN+rVV10": {"on_each_member's_sign": {"agree": 1, "disagree": 1}, "on_each_pair's_order": {"agree": 1, "disagree": 0}, "mean_difference": 0.78, "mean_absolute_difference_as_percent_of_the_mean_size": 98.7, "mean_absolute_difference_in_changes_between_members_as_percent_of_their_mean_size": 0.0}}}, {"quantity": "the reaction energy, in eV", "methods_and_checks": ["Plane-wave PAW DFT on slabs in the DFT code, with no zero-point terms. A learned potential proposed the structures, r²SCAN+rVV10 converged them, and any other method is a single point on those. This sort of step missed our check against measurements. Against 3 measured activation energies of hydrides' and HCl's sticking on Si(001) and Ge(001), with zero-point terms added and the lowest of our mechanisms for each, r²SCAN+rVV10 was off by 0.33 eV on average (98% of their mean size), and too low in each. On the same structures the error was 0.26 eV (77%) in HSE06-D3(BJ), 0.21 eV (62%) in rev-vdW-DF2, 0.19 eV (57%) in RPBE. An apparent activation energy of sticking is only a rough measure of the saddle's energy from the gas. RPBE has no dispersion term, so can put a state that dispersion binds, as it does a large adsorbed molecule, far too high. The methods' agreement is therefore also counted without it."], "members": [{"member": "Ge, at an adatom and the nearest rest atom (bare Ge and bare Ge)", "r²SCAN+rVV10": -1.68, "HSE06-D3(BJ)": -2.04, "rev-vdW-DF2": -1.38, "RPBE": -0.65}, {"member": "Si, at an adatom and the nearest rest atom (bare Si and bare Si)", "note": "Its own record lists a doubt.", "r²SCAN+rVV10": -2.7, "HSE06-D3(BJ)": -3.1, "rev-vdW-DF2": -2.48, "RPBE": -1.68}], "agreement": {"margin": 0.03, "all methods but RPBE": {"on_each_member's_sign": {"agree": 2, "disagree": 0}, "on_each_pair's_order": {"agree": 1, "disagree": 0}}, "all methods": {"on_each_member's_sign": {"agree": 2, "disagree": 0}, "on_each_pair's_order": {"agree": 1, "disagree": 0}}, "HSE06-D3(BJ) against r²SCAN+rVV10": {"on_each_member's_sign": {"agree": 2, "disagree": 0}, "on_each_pair's_order": {"agree": 1, "disagree": 0}, "mean_difference": -0.38, "mean_absolute_difference_as_percent_of_the_mean_size": 17.4, "mean_absolute_difference_in_changes_between_members_as_percent_of_their_mean_size": 3.9}, "rev-vdW-DF2 against r²SCAN+rVV10": {"on_each_member's_sign": {"agree": 2, "disagree": 0}, "on_each_pair's_order": {"agree": 1, "disagree": 0}, "mean_difference": 0.26, "mean_absolute_difference_as_percent_of_the_mean_size": 11.9, "mean_absolute_difference_in_changes_between_members_as_percent_of_their_mean_size": 7.8}, "RPBE against r²SCAN+rVV10": {"on_each_member's_sign": {"agree": 2, "disagree": 0}, "on_each_pair's_order": {"agree": 1, "disagree": 0}, "mean_difference": 1.02, "mean_absolute_difference_as_percent_of_the_mean_size": 46.8, "mean_absolute_difference_in_changes_between_members_as_percent_of_their_mean_size": 1.0}}}]}